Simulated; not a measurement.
{"formula": "Sr6TeSe5", "space_group": "C2/m", "property": "infrared spectrum", "method": {"name": "r²SCAN+rVV10, from the harmonic vibrations at Γ and the Born charges, with the response to a field in r²SCAN", "program": "dft", "known_error": "In our tests of r²SCAN on 200 measured infrared and Raman lines of 41 crystals, half of the frequencies were within 1.6% and nine in ten within 7%, soft ones worst, but no intensity was compared with a measurement."}, "notes": ["By symmetry, the optical modes are 7Ag + 8Bg, seen in Raman spectra alone; and 7Au + 11Bu, seen in infrared spectra alone.", "Only a few kinds of bond are examined in naming a mode's motion, so it may also stretch others.", "The lines are at their harmonic, transverse frequencies. Stability away from Γ wasn't calculated. Intensities are areas, averaged over directions and for a mole of the formula as it's written. A relative one has the largest as 100, and is null where symmetry forbids the line. Brackets give the direction of the field that is absorbed. Only the main shares of the kinetic energy are given.", "The values leave out spin–orbit coupling.", "The remaining notes are on the crystal's structure and ground state.", "The gap in r²SCAN+rVV10 is typically 20 to 30% too narrow, by our tests.", "With spin–orbit coupling a gap in r²SCAN+rVV10 is usually too narrow, so it needn't be nearer the real one than the gap without."], "caution": "Some of these results are doubtful; see the notes after them.", "values": {"infrared_active_lines": 18, "strongest_line_cm-1": 131, "its_intensity_km_per_mol": 502, "total_intensity_km_per_mol": 2267, "highest_polar_longitudinal_frequency_cm-1": 201, "lines": [{"frequency_cm-1": 80, "symmetry": "Bu (⊥ b)", "relative_intensity": 2, "raman_active": false, "kinetic_energy": "Sr 48%, Te 43%"}, {"frequency_cm-1": 82, "symmetry": "Bu (⊥ b)", "relative_intensity": 1, "raman_active": false, "kinetic_energy": "Sr 48%, Te 36%, Se 16%"}, {"frequency_cm-1": 85, "symmetry": "Au (∥ b)", "relative_intensity": 1, "raman_active": false, "kinetic_energy": "Sr 55%, Te 31%"}, {"frequency_cm-1": 91, "symmetry": "Bu (⊥ b)", "relative_intensity": 0, "raman_active": false, "kinetic_energy": "Sr 70%, Se 30%"}, {"frequency_cm-1": 91, "symmetry": "Bg", "relative_intensity": null, "raman_active": true, "kinetic_energy": "Sr 69%, Se 31%"}, {"frequency_cm-1": 93, "symmetry": "Ag", "relative_intensity": null, "raman_active": true, "kinetic_energy": "Sr 79%, Se 21%"}, {"frequency_cm-1": 93, "symmetry": "Bg", "relative_intensity": null, "raman_active": true, "kinetic_energy": "Sr 73%, Se 27%"}, {"frequency_cm-1": 96, "symmetry": "Bg", "relative_intensity": null, "raman_active": true, "kinetic_energy": "Sr 65%, Se 35%"}, {"frequency_cm-1": 101, "symmetry": "Ag", "relative_intensity": null, "raman_active": true, "kinetic_energy": "Sr 84%, Se 16%"}, {"frequency_cm-1": 104, "symmetry": "Bg", "relative_intensity": null, "raman_active": true, "kinetic_energy": "Sr 68%, Se 32%"}, {"frequency_cm-1": 111, "symmetry": "Au (∥ b)", "relative_intensity": 0, "raman_active": false, "kinetic_energy": "Se 44%, Te 29%, Sr 26%"}, {"frequency_cm-1": 111, "symmetry": "Bu (⊥ b)", "relative_intensity": 2, "raman_active": false, "kinetic_energy": "Se 90%"}, {"frequency_cm-1": 116, "symmetry": "Au (∥ b)", "relative_intensity": 1, "raman_active": false, "kinetic_energy": "Se 52%, Sr 42%"}, {"frequency_cm-1": 119, "symmetry": "Bu (⊥ b)", "relative_intensity": 3, "raman_active": false, "kinetic_energy": "Se 50%, Sr 28%, Te 21%"}, {"frequency_cm-1": 120, "symmetry": "Bg", "relative_intensity": null, "raman_active": true, "kinetic_energy": "Se 85%", "motion": "stretches Sr–Se"}, {"frequency_cm-1": 122, "symmetry": "Bu (⊥ b)", "relative_intensity": 16, "raman_active": false, "kinetic_energy": "Se 56%, Sr 23%, Te 21%"}, {"frequency_cm-1": 123, "symmetry": "Au (∥ b)", "relative_intensity": 18, "raman_active": false, "kinetic_energy": "Se 60%, Sr 37%"}, {"frequency_cm-1": 124, "symmetry": "Ag", "relative_intensity": null, "raman_active": true, "kinetic_energy": "Sr 58%, Se 42%"}, {"frequency_cm-1": 129, "symmetry": "Bg", "relative_intensity": null, "raman_active": true, "kinetic_energy": "Se 62%, Sr 38%", "motion": "stretches Sr–Se"}, {"frequency_cm-1": 131, "symmetry": "Ag", "relative_intensity": null, "raman_active": true, "kinetic_energy": "Sr 52%, Se 48%"}, {"frequency_cm-1": 131, "symmetry": "Bu (⊥ b)", "relative_intensity": 100, "raman_active": false, "kinetic_energy": "Se 55%, Sr 41%", "motion": "stretches Sr–Se"}, {"frequency_cm-1": 134, "symmetry": "Bu (⊥ b)", "relative_intensity": 94, "raman_active": false, "kinetic_energy": "Se 60%, Sr 35%", "motion": "stretches Sr–Se"}, {"frequency_cm-1": 134, "symmetry": "Au (∥ b)", "relative_intensity": 92, "raman_active": false, "kinetic_energy": "Sr 58%, Se 42%", "motion": "stretches Sr–Se"}, {"frequency_cm-1": 139, "symmetry": "Bg", "relative_intensity": null, "raman_active": true, "kinetic_energy": "Se 59%, Sr 41%", "motion": "stretches Sr–Se"}, {"frequency_cm-1": 140, "symmetry": "Au (∥ b)", "relative_intensity": 9, "raman_active": false, "kinetic_energy": "Sr 59%, Se 36%", "motion": "stretches Sr–Se"}, {"frequency_cm-1": 142, "symmetry": "Ag", "relative_intensity": null, "raman_active": true, "kinetic_energy": "Sr 75%, Se 25%", "motion": "stretches Sr–Se"}, {"frequency_cm-1": 142, "symmetry": "Bu (⊥ b)", "relative_intensity": 18, "raman_active": false, "kinetic_energy": "Se 63%, Te 22%, Sr 16%"}, {"frequency_cm-1": 147, "symmetry": "Bg", "relative_intensity": null, "raman_active": true, "kinetic_energy": "Se 68%, Sr 32%", "motion": "stretches Sr–Se"}, {"frequency_cm-1": 148, "symmetry": "Ag", "relative_intensity": null, "raman_active": true, "kinetic_energy": "Sr 55%, Se 45%", "motion": "stretches Sr–Se"}, {"frequency_cm-1": 150, "symmetry": "Bu (⊥ b)", "relative_intensity": 35, "raman_active": false, "kinetic_energy": "Se 45%, Sr 43%", "motion": "stretches Sr–Se"}, {"frequency_cm-1": 155, "symmetry": "Au (∥ b)", "relative_intensity": 28, "raman_active": false, "kinetic_energy": "Sr 72%", "motion": "stretches Sr–Te and Sr–Se"}, {"frequency_cm-1": 161, "symmetry": "Bu (⊥ b)", "relative_intensity": 29, "raman_active": false, "kinetic_energy": "Se 51%, Sr 43%", "motion": "stretches Sr–Se"}, {"frequency_cm-1": 168, "symmetry": "Ag", "relative_intensity": null, "raman_active": true, "kinetic_energy": "Sr 97%"}]}, "structure": {"cell": {"a": 7.737, "b": 13.398, "c": 7.733, "beta": 109.5}, "sites": [["Sr", "4i", 0.2582, 0, 0.7443], ["Sr", "8j", 0.2432, 0.3281, 0.7456], ["Te", "2a", 0, 0, 0], ["Se", "2d", 0, 0.5, 0.5], ["Se", "4g", 0, 0.3333, 0], ["Se", "4h", 0, 0.1649, 0.5]], "relaxed_in": "r²SCAN+rVV10", "starting_structure": "a calculated one from the Alexandria database"}, "ground_state": {"method": "r²SCAN+rVV10", "program": "dft", "energy_above_hull_meV_per_atom": 13, "magnetic_order": "none"}, "notes_on_the_results": {"notes": ["The second strongest line, at 134 cm⁻¹, is 94% as strong as the strongest, so a small error could make them change places.", "The Born charges, as means over directions and each element's atoms, are 2.35 for Sr, −2.17 for Te and −2.38 for Se."]}, "run_times": {"this_property": ["r²SCAN+rVV10 finite-difference Γ-point phonons with their ground state (12 atoms, 36 k-points): 83 s on 16 vCPUs (AMD EPYC).", "r²SCAN DFPT permittivity and Born charges with their ground state (12 atoms, 36 k-points, further k-points of its own for the field's response): 36 s on 16 vCPUs (AMD EPYC).", "Together these used 32 vCPU-minutes."]}}